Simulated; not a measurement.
{"formula": "TiS", "space_group": "P-6m2", "property": "dilute substitutional solute", "of": {"solute": "Al"}, "method": {"name": "r²SCAN supercell, relaxed in a fixed cell and corrected for its strain", "program": "dft", "known_error": "In pure non-magnetic metals, plain r²SCAN missed 22 measured heats of solution by 0.13 eV on average and up to 0.5, 32 changes of volume by 0.6 Å³ and up to 3.8, with transition metals' the worst, and 18 bindings with a vacancy by 0.07 eV and up to 0.2, and all three heats at saturation were 0.3 to 0.7 eV too high; no compound was checked."}, "notes": ["One atom of Al took the place of one of Ti or S in a supercell of 54 atoms that repeats every 9.6 Å, and the atoms were relaxed in the fixed cell. Each of two unlike sites was calculated."], "values": {"replaces": "Ti", "heat_of_solution_from_its_element_eV": 1.34, "chemical_potential_of_the_replaced_atom_for_that_heat_from_its_element_eV": -1.56, "heat_of_solution_at_saturation_eV": 1.72, "change_of_volume_Å3_per_solute_atom": 1.4, "strongest_binding_with_a_neighbouring_vacancy_that_is_not_rare_at_that_chemical_potential_eV": 0.27, "that_vacancy_is_of": "Ti"}, "structure": {"cell": {"a": 3.266, "c": 3.212}, "sites": [["Ti", "1a", 0, 0, 0], ["S", "1d", "1/3", "2/3", 0.5]], "relaxed_in": "r²SCAN", "starting_structure": "a calculated one from the Materials Project"}, "ground_state": {"method": "r²SCAN", "program": "dft", "energy_above_hull_meV_per_atom": 0, "magnetic_order": "none"}, "notes_on_the_results": {"notes": ["Its heat of solution on Ti is 1.34 eV, counted from fcc Al (space group Fm-3m). That is for the growth of the host that favours the solute most, with a chemical potential, counted from the element at 0 K, of −1.56 eV for Ti, in equilibrium with solid Ti₃S₄ (structure by analogy). The heat would be 2.41 eV on S, in the growth that favours each. So those differences needn't be site preferences. The Al prefers the site of Ti to that of S by 2.31 eV where the host is grown poorest in Ti, and the site of S to that of Ti by 0.16 eV where it is poorest in S. At saturation the heat on Ti is 1.72 eV, with chemical potentials, counted from the elements at 0 K, of −0.15 eV for Al and −1.33 eV for Ti, in equilibrium with solid Al₂S₃ from the Materials Project and solid TiAl₃. The higher the heat at saturation, the less dissolves.", "With the Al on Ti, relaxing moves the nearest atoms: 6 S by 0.01 Å outwards. The Al stays on the site, and as nearest neighbours has 6 S at 2.49 Å. By the cell's stress and the host's bulk modulus, each atom of Al would swell the crystal by 1.4 Å³, or 9% of a mean atom's volume. This state has no moments, and no run started with one on the solute.", "On S the Al would change the volume by +7.2 Å³, and has 6 Ti at 2.56 Å.", "Its binding energy with a vacancy of Ti at 3.27 Å is 0.27 eV, so they attract. There the Al, which is on Ti, moves 0.07 Å away from the empty site. With other neighbours it is 0.51 eV for S at 2.48 Å and 0.08 eV for Ti at 3.21 Å. Each is counted from the solute and the vacancy in cells of their own, with every cell corrected for its strain. A lone vacancy takes 1.22 eV on Ti and 3.00 eV on S, in the growth for which the heat of solution is given. A kind that takes over 0.3 eV more than the cheapest is rare, and its binding doesn't count. The binding of 0.27 eV is counted from cells with net moments of 1.7 μB for the pair, 2.6 for the lone vacancy and 0.0 for the lone Al, which the real crystal may lack.", "No site between the atoms was calculated. Each cell was relaxed again after the Al, or a lone vacancy's neighbour, had been pushed 0.3 Å off its place, so that no symmetry could hold it. That gained no more than 0.02 eV. A lower form may still have been missed. Zero-point motion and the entropy of vibrations are left out."]}, "run_times": {"this_property": ["Choice of a supercell: 3 s on 16 vCPUs (AMD EPYC).", "r²SCAN single point, 3 runs (2 atoms, 18×18×18 k-mesh): 9 to 10 s each on 4 vCPUs (AMD EPYC), summing to 28 s.", "r²SCAN single point, 14 runs: from 25 s (54 atoms, 3×3×3 k-mesh, spin-polarised) to 5.5 min (53 atoms, 6×6×6 k-mesh, spin-polarised) on 16 vCPUs (AMD EPYC), summing to 20 min.", "r²SCAN relaxation in a fixed cell, 24 runs (3×3×3 k-mesh): from 22 s (54 atoms, 4 steps) to 2.2 min (53 atoms, spin-polarised, 5 steps) on 16 vCPUs (AMD EPYC), summing to 20 min.", "Together these used 11 vCPU-hours.", "Its runs, timed or not, include those on the perfect crystal, but not any shared ones behind its elements' energies and its competing phases."]}}